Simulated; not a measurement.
{"formula": "CaBiGaB2O7", "space_group": "Cmm2", "property": "infrared spectrum", "method": {"name": "r²SCAN, from the harmonic vibrations at Γ and the Born charges", "program": "dft", "known_error": "In our tests of r²SCAN on 200 measured infrared and Raman lines of 41 crystals, half of the frequencies were within 1.6% and nine in ten within 7%, soft ones worst, but no intensity was compared with a measurement."}, "notes": ["By symmetry, the optical modes are 13A2, seen in Raman spectra alone; and 20A1 + 18B1 + 18B2, seen in both Raman and infrared spectra.", "Only a few kinds of bond are examined in naming a mode's motion, so it may also stretch others.", "The lines are at their harmonic, transverse frequencies. Stability away from Γ wasn't calculated. Intensities are areas, averaged over directions and for a mole of the formula as it's written. A relative one has the largest as 100, and is null where symmetry forbids the line. Brackets give the direction of the field that is absorbed. Only the main shares of the kinetic energy are given.", "r²SCAN can greatly overstate the polar distortion of a salt of Pb or Bi, and the frequencies and the static permittivity may then be well off.", "The values leave out spin–orbit coupling.", "The remaining notes are on the crystal's structure and ground state.", "With spin–orbit coupling a gap in r²SCAN is usually too narrow, so it needn't be nearer the real one than the gap without."], "structure": {"cell": {"a": 10.483, "b": 10.482, "c": 4.794}, "sites": [["Ca", "4e", 0, 0.1622, 0], ["Bi", "4d", 0.3326, 0, 0.0084], ["Ga", "4c", 0.25, 0.25, 0.5054], ["B", "4d", 0.1311, 0, 0.4488], ["B", "4e", 0, 0.3646, 0.5611], ["O", "2a", 0, 0, 0.3476], ["O", "2b", 0, 0.5, 0.6568], ["O", "4d", 0.1448, 0, 0.7445], ["O", "4e", 0, 0.3501, 0.2695], ["O", "8f", 0.1146, 0.3068, 0.7131], ["O", "8f", 0.1923, 0.1141, 0.2986]], "relaxed_in": "r²SCAN", "starting_structure": "a calculated one from the Materials Project"}, "values": {"infrared_active_lines": 56, "strongest_line_cm-1": 1093, "its_intensity_km_per_mol": 1419, "total_intensity_km_per_mol": 11487, "highest_polar_longitudinal_frequency_cm-1": 1213, "lines": [{"frequency_cm-1": 51, "symmetry": "B1 (∥ a)", "relative_intensity": 6, "raman_active": true, "kinetic_energy": "Bi 85%"}, {"frequency_cm-1": 64, "symmetry": "A2", "relative_intensity": null, "raman_active": true, "kinetic_energy": "Bi 91%"}, {"frequency_cm-1": 102, "symmetry": "A1 (∥ c)", "relative_intensity": 7, "raman_active": true, "kinetic_energy": "Bi 67%, Ca 17%"}, {"frequency_cm-1": 108, "symmetry": "B1 (∥ a)", "relative_intensity": 9, "raman_active": true, "kinetic_energy": "Bi 44%, Ga 32%, O 20%"}, {"frequency_cm-1": 117, "symmetry": "B2 (∥ b)", "relative_intensity": 1, "raman_active": true, "kinetic_energy": "O 37%, Ga 24%, Bi 19%"}, {"frequency_cm-1": 139, "symmetry": "A1 (∥ c)", "relative_intensity": 5, "raman_active": true, "kinetic_energy": "Bi 71%"}, {"frequency_cm-1": 144, "symmetry": "A2", "relative_intensity": null, "raman_active": true, "kinetic_energy": "O 55%, Ca 23%, Ga 17%"}, {"frequency_cm-1": 153, "symmetry": "B2 (∥ b)", "relative_intensity": 11, "raman_active": true, "kinetic_energy": "O 37%, Bi 33%"}, {"frequency_cm-1": 160, "symmetry": "B1 (∥ a)", "relative_intensity": 6, "raman_active": true, "kinetic_energy": "O 48%, Ga 29%"}, {"frequency_cm-1": 174, "symmetry": "B2 (∥ b)", "relative_intensity": 10, "raman_active": true, "kinetic_energy": "Ca 75%"}, {"frequency_cm-1": 180, "symmetry": "A2", "relative_intensity": null, "raman_active": true, "kinetic_energy": "Ga 63%, O 33%"}, {"frequency_cm-1": 191, "symmetry": "B1 (∥ a)", "relative_intensity": 42, "raman_active": true, "kinetic_energy": "O 55%, Ga 28%"}, {"frequency_cm-1": 192, "symmetry": "B2 (∥ b)", "relative_intensity": 7, "raman_active": true, "kinetic_energy": "Ga 42%, O 41%"}, {"frequency_cm-1": 200, "symmetry": "A2", "relative_intensity": null, "raman_active": true, "kinetic_energy": "Ca 48%, O 45%"}, {"frequency_cm-1": 210, "symmetry": "A1 (∥ c)", "relative_intensity": 10, "raman_active": true, "kinetic_energy": "Ca 57%, Ga 23%, O 17%"}, {"frequency_cm-1": 230, "symmetry": "A2", "relative_intensity": null, "raman_active": true, "kinetic_energy": "O 62%, Ca 24%"}, {"frequency_cm-1": 230, "symmetry": "B2 (∥ b)", "relative_intensity": 0, "raman_active": true, "kinetic_energy": "O 80%"}, {"frequency_cm-1": 236, "symmetry": "B1 (∥ a)", "relative_intensity": 0, "raman_active": true, "kinetic_energy": "Ca 65%, O 23%"}, {"frequency_cm-1": 240, "symmetry": "A1 (∥ c)", "relative_intensity": 11, "raman_active": true, "kinetic_energy": "O 53%, Ga 28%"}, {"frequency_cm-1": 245, "symmetry": "B1 (∥ a)", "relative_intensity": 0, "raman_active": true, "kinetic_energy": "O 79%"}, {"frequency_cm-1": 261, "symmetry": "B2 (∥ b)", "relative_intensity": 5, "raman_active": true, "kinetic_energy": "O 57%, Ga 24%"}, {"frequency_cm-1": 264, "symmetry": "A1 (∥ c)", "relative_intensity": 2, "raman_active": true, "kinetic_energy": "O 68%, Ca 18%"}, {"frequency_cm-1": 266, "symmetry": "B1 (∥ a)", "relative_intensity": 2, "raman_active": true, "kinetic_energy": "O 77%"}, {"frequency_cm-1": 268, "symmetry": "A1 (∥ c)", "relative_intensity": 13, "raman_active": true, "kinetic_energy": "O 78%", "motion": "shifts B₂O₇ groups"}, {"frequency_cm-1": 285, "symmetry": "B2 (∥ b)", "relative_intensity": 8, "raman_active": true, "kinetic_energy": "O 47%, Ca 45%"}, {"frequency_cm-1": 301, "symmetry": "A1 (∥ c)", "relative_intensity": 32, "raman_active": true, "kinetic_energy": "Ca 54%, O 35%"}, {"frequency_cm-1": 325, "symmetry": "B2 (∥ b)", "relative_intensity": 16, "raman_active": true, "kinetic_energy": "O 60%, Ga 26%"}, {"frequency_cm-1": 330, "symmetry": "A1 (∥ c)", "relative_intensity": 7, "raman_active": true, "kinetic_energy": "O 88%", "motion": "bends B₂O₇ groups"}, {"frequency_cm-1": 333, "symmetry": "A2", "relative_intensity": null, "raman_active": true, "kinetic_energy": "O 99%", "motion": "bends B₂O₇ groups"}, {"frequency_cm-1": 345, "symmetry": "B1 (∥ a)", "relative_intensity": 8, "raman_active": true, "kinetic_energy": "O 56%, Ga 36%"}, {"frequency_cm-1": 353, "symmetry": "A2", "relative_intensity": null, "raman_active": true, "kinetic_energy": "O 97%", "motion": "bends B₂O₇ groups"}, {"frequency_cm-1": 361, "symmetry": "A1 (∥ c)", "relative_intensity": 0, "raman_active": true, "kinetic_energy": "O 87%", "motion": "bends B₂O₇ groups"}, {"frequency_cm-1": 385, "symmetry": "B2 (∥ b)", "relative_intensity": 11, "raman_active": true, "kinetic_energy": "O 88%", "motion": "bends B₂O₇ groups"}, {"frequency_cm-1": 390, "symmetry": "B1 (∥ a)", "relative_intensity": 17, "raman_active": true, "kinetic_energy": "O 90%", "motion": "bends B₂O₇ groups"}, {"frequency_cm-1": 416, "symmetry": "B1 (∥ a)", "relative_intensity": 0, "raman_active": true, "kinetic_energy": "O 95%", "motion": "bends B₂O₇ groups"}, {"frequency_cm-1": 416, "symmetry": "B2 (∥ b)", "relative_intensity": 7, "raman_active": true, "kinetic_energy": "O 90%", "motion": "bends B₂O₇ groups"}, {"frequency_cm-1": 452, "symmetry": "A1 (∥ c)", "relative_intensity": 0, "raman_active": true, "kinetic_energy": "O 84%", "motion": "bends B₂O₇ groups"}, {"frequency_cm-1": 507, "symmetry": "A2", "relative_intensity": null, "raman_active": true, "kinetic_energy": "O 97%", "motion": "bends B₂O₇ groups"}, {"frequency_cm-1": 512, "symmetry": "B2 (∥ b)", "relative_intensity": 0, "raman_active": true, "kinetic_energy": "O 86%"}, {"frequency_cm-1": 522, "symmetry": "B1 (∥ a)", "relative_intensity": 0, "raman_active": true, "kinetic_energy": "O 92%"}, {"frequency_cm-1": 528, "symmetry": "A2", "relative_intensity": null, "raman_active": true, "kinetic_energy": "O 92%", "motion": "bends B₂O₇ groups"}, {"frequency_cm-1": 544, "symmetry": "A1 (∥ c)", "relative_intensity": 4, "raman_active": true, "kinetic_energy": "O 98%", "motion": "bends B₂O₇ groups"}, {"frequency_cm-1": 554, "symmetry": "A1 (∥ c)", "relative_intensity": 6, "raman_active": true, "kinetic_energy": "O 96%", "motion": "bends B₂O₇ groups"}, {"frequency_cm-1": 617, "symmetry": "B1 (∥ a)", "relative_intensity": 0, "raman_active": true, "kinetic_energy": "O 85%", "motion": "bends B₂O₇ groups"}, {"frequency_cm-1": 619, "symmetry": "B2 (∥ b)", "relative_intensity": 0, "raman_active": true, "kinetic_energy": "O 88%", "motion": "bends B₂O₇ groups"}, {"frequency_cm-1": 620, "symmetry": "A2", "relative_intensity": null, "raman_active": true, "kinetic_energy": "O 74%, B 23%", "motion": "bends B₂O₇ groups"}, {"frequency_cm-1": 629, "symmetry": "A2", "relative_intensity": null, "raman_active": true, "kinetic_energy": "O 77%, B 17%", "motion": "bends B₂O₇ groups"}, {"frequency_cm-1": 651, "symmetry": "B2 (∥ b)", "relative_intensity": 7, "raman_active": true, "kinetic_energy": "O 85%", "motion": "stretches Ga–O"}, {"frequency_cm-1": 655, "symmetry": "B1 (∥ a)", "relative_intensity": 0, "raman_active": true, "kinetic_energy": "O 82%", "motion": "stretches Ga–O"}, {"frequency_cm-1": 696, "symmetry": "B1 (∥ a)", "relative_intensity": 75, "raman_active": true, "kinetic_energy": "O 57%, B 41%"}, {"frequency_cm-1": 696, "symmetry": "B2 (∥ b)", "relative_intensity": 49, "raman_active": true, "kinetic_energy": "B 50%, O 48%"}, {"frequency_cm-1": 719, "symmetry": "A1 (∥ c)", "relative_intensity": 8, "raman_active": true, "kinetic_energy": "O 87%", "motion": "stretches B–O symmetrically"}, {"frequency_cm-1": 734, "symmetry": "B2 (∥ b)", "relative_intensity": 40, "raman_active": true, "kinetic_energy": "O 75%, B 21%", "motion": "stretches Ga–O"}, {"frequency_cm-1": 737, "symmetry": "A2", "relative_intensity": null, "raman_active": true, "kinetic_energy": "B 82%, O 18%", "motion": "stretches B–O antisymmetrically"}, {"frequency_cm-1": 737, "symmetry": "A1 (∥ c)", "relative_intensity": 0, "raman_active": true, "kinetic_energy": "O 91%", "motion": "stretches B–O symmetrically"}, {"frequency_cm-1": 749, "symmetry": "B1 (∥ a)", "relative_intensity": 22, "raman_active": true, "kinetic_energy": "O 78%, B 18%", "motion": "stretches Ga–O"}, {"frequency_cm-1": 767, "symmetry": "B2 (∥ b)", "relative_intensity": 31, "raman_active": true, "kinetic_energy": "B 71%, O 28%", "motion": "stretches B–O antisymmetrically"}, {"frequency_cm-1": 768, "symmetry": "A1 (∥ c)", "relative_intensity": 1, "raman_active": true, "kinetic_energy": "O 86%", "motion": "stretches Ga–O"}, {"frequency_cm-1": 777, "symmetry": "B1 (∥ a)", "relative_intensity": 40, "raman_active": true, "kinetic_energy": "B 75%, O 24%", "motion": "stretches B–O antisymmetrically"}, {"frequency_cm-1": 781, "symmetry": "A1 (∥ c)", "relative_intensity": 0, "raman_active": true, "kinetic_energy": "O 85%", "motion": "bends B₂O₇ groups"}, {"frequency_cm-1": 878, "symmetry": "A2", "relative_intensity": null, "raman_active": true, "kinetic_energy": "B 57%, O 42%", "motion": "stretches B–O antisymmetrically"}, {"frequency_cm-1": 887, "symmetry": "A1 (∥ c)", "relative_intensity": 10, "raman_active": true, "kinetic_energy": "B 67%, O 32%", "motion": "stretches B–O"}, {"frequency_cm-1": 919, "symmetry": "A1 (∥ c)", "relative_intensity": 43, "raman_active": true, "kinetic_energy": "B 81%, O 19%", "motion": "stretches B–O"}, {"frequency_cm-1": 953, "symmetry": "B2 (∥ b)", "relative_intensity": 5, "raman_active": true, "kinetic_energy": "O 83%, B 16%", "motion": "stretches B–O antisymmetrically"}, {"frequency_cm-1": 986, "symmetry": "B1 (∥ a)", "relative_intensity": 0, "raman_active": true, "kinetic_energy": "B 56%, O 44%", "motion": "stretches B–O antisymmetrically"}, {"frequency_cm-1": 1055, "symmetry": "B2 (∥ b)", "relative_intensity": 0, "raman_active": true, "kinetic_energy": "B 70%, O 30%", "motion": "stretches B–O antisymmetrically"}, {"frequency_cm-1": 1058, "symmetry": "B1 (∥ a)", "relative_intensity": 45, "raman_active": true, "kinetic_energy": "O 59%, B 41%", "motion": "stretches B–O antisymmetrically"}, {"frequency_cm-1": 1072, "symmetry": "A1 (∥ c)", "relative_intensity": 67, "raman_active": true, "kinetic_energy": "B 79%, O 21%", "motion": "stretches B–O"}, {"frequency_cm-1": 1093, "symmetry": "A1 (∥ c)", "relative_intensity": 100, "raman_active": true, "kinetic_energy": "B 73%, O 27%", "motion": "stretches B–O"}]}, "ground_state": {"method": "r²SCAN", "program": "dft", "energy_above_hull_meV_per_atom": 2, "magnetic_order": "none"}, "notes_on_the_results": {"notes": ["The Born charges, as means over directions and each element's atoms, are 2.53 for Ca, 4.51 for Bi, 3.01 for Ga, 2.59 for B and −2.18 for O. A line's dipole needn't follow from the mean Born charges, since their principal values run from 3.75 to 5.37 for Bi, from 2.43 to 3.83 for Ga, from 1.82 to 3.23 for B and from −3.66 to −1.29 for O.", "The remaining notes are on the crystal's structure and ground state.", "Without spin–orbit coupling, a wide gap in r²SCAN of an oxide of Bi is typically within about 10% of the measured edge of absorption."]}, "run_times": {"this_property": ["r²SCAN DFPT Γ-point phonons, permittivity and Born charges with their ground state (24 atoms, 45 k-points, further k-points of its own for the field's response): 57 s on 16 vCPUs (AMD EPYC)."]}}